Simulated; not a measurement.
{"formula": "MgCuAs", "space_group": "P4/nmm", "property": "electronic permittivity and Born charges", "method": {"name": "HSE06 perturbation theory, with the ions held, on the structure from r²SCAN", "program": "dft", "known_error": "In our tests of HSE06 on 19 crystals without moments, the electronic permittivity was typically 2% from the measured one, and at worst 35% too low."}, "notes": ["The indices and the reflectance, at normal incidence, hold well below the gap and above the vibrations, and the polarisability is by Clausius and Mossotti's relation. A single permittivity is a mean over directions, and the single index and the reflectance follow from the mean electronic permittivity. The principal indices are listed lowest first, and the birefringence is their spread.", "Tensors have x along a and y in the plane of a and b, and a Born tensor is that of the atom at its site's listed position, with a row for each direction of the field.", "The structure's stability wasn't tested in HSE06.", "The remaining notes are on the crystal's structure and ground state.", "A real form can lie above another if it is made at high pressure or temperature. DFT can also misrank two forms, as r²SCAN puts rutile above anatase, and hcp Co above bcc."], "caution": "Some of these results are doubtful; see the notes after them.", "values": {"electronic_permittivity": 14.5, "refractive_index": 3.81, "principal_refractive_indices": [3.668, 3.883, 3.883], "birefringence": 0.215, "reflectance_below_the_gap": 0.342, "electronic_polarisability_Å3_per_formula_unit": 9.61, "electronic_permittivity_tensor": [[15.1, 0, 0], [0, 15.1, 0], [0, 0, 13.5]], "born_charges_e": [{"site": "Mg", "mean": 2.49, "tensor": [[2.48, 0, 0], [0, 2.48, 0], [0, 0, 2.5]]}, {"site": "Cu", "mean": 0.8, "tensor": [[0.84, 0, 0], [0, 0.84, 0], [0, 0, 0.73]]}, {"site": "As", "mean": -3.29, "tensor": [[-3.32, 0, 0], [0, -3.32, 0], [0, 0, -3.23]]}]}, "structure": {"origin_choice": 2, "cell": {"a": 3.961, "c": 6.265}, "sites": [["Mg", "2c", 0.25, 0.25, 0.321], ["Cu", "2a", 0.75, 0.25, 0], ["As", "2c", 0.25, 0.25, 0.7466]], "relaxed_in": "r²SCAN", "starting_structure": "a calculated one from the Materials Project"}, "ground_state": {"method": "r²SCAN", "program": "dft", "energy_above_hull_meV_per_atom": 22, "magnetic_order": "none"}, "notes_on_the_results": {"notes": ["Where the gap without exact exchange is narrow or closed, as it is here, HSE06's electronic permittivity can be far off.", "The remaining notes are on the crystal's structure and ground state.", "Another structure of this formula, in space group Pnma, lies 7 meV per atom below the crystal.", "In r²SCAN, a gap as narrow as this crystal's is often half the real one, or less."]}, "run_times": {"this_property": ["HSE06 single point (6 atoms, 96 k-points): 27 s on 16 vCPUs (Intel Xeon).", "HSE06 DFPT permittivity and Born charges with their ground state (6 atoms, 96 k-points, 1,536-point k-mesh for the field's response in a reduced basis, 18-point k-mesh for the exact exchange in that response): 12 min on 16 vCPUs (Intel Xeon).", "Together these used 3.3 vCPU-hours."]}}